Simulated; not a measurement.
{"formula": "K2CeAg2Se4", "space_group": "C2/m", "property": "electric field gradients and quadrupole couplings", "method": {"name": "r²SCAN+rVV10", "program": "dft", "known_error": "In our tests on 74 crystals, 83 quadrupole couplings of various elements lay typically 10% from the measured ones, and within 25% four times in five, though small ones can be far off."}, "notes": ["The gradients are for atoms at rest. Vzz is the tensor's principal value of largest size. A coupling is the size of eQVzz/h, for the isotope's tabulated quadrupole moment Q (Stone, IAEA, INDC(NDS)-0833, 2021). A site's number counts its element's sites in the structure's order.", "Spin–orbit coupling is left out, which can move the gradients at and beside Ce. In our tests it moved some heavy elements' by next to nothing, and Bi's in Bi₂Se₃ by over half.", "The remaining notes are on the crystal's structure and ground state.", "r²SCAN leaves the 4f electron of trivalent Ce at the Fermi level, which can make an insulator a metal. A partly filled 4f shell has several states in r²SCAN, and a calculation can end in one that is up to 0.1 eV per atom above the lowest.", "r²SCAN+rVV10 puts Cu's and Ag's filled d levels too high, so such a compound's gap is typically 0.6 to 1.1 eV too narrow, and can close."], "caution": "Some of these results are doubtful; see the notes after them.", "values": {"sites": {"K": {"Vzz_1e21_V_per_m2": -0.53, "asymmetry": 0.13, "Vzz_axis": "at 54° to its shortest bond (to Se)", "isotope": "39K", "quadrupole_coupling_size_MHz": 0.773, "highest_NQR_line_MHz": 0.387}, "Ag": {"Vzz_1e21_V_per_m2": 1.09, "asymmetry": 0.87}, "Ce": {"Vzz_1e21_V_per_m2": null}, "Se1": {"Vzz_1e21_V_per_m2": -10.4, "asymmetry": 0.99}, "Se2": {"Vzz_1e21_V_per_m2": 7.98, "asymmetry": 0.14}}}, "structure": {"cell": {"a": 15.303, "b": 4.236, "c": 7.865, "beta": 110.47}, "sites": [["K", "4i", 0.1346, 0, 0.5714], ["Ag", "4i", 0.318, 0, 0.0139], ["Ce", "2a", 0, 0, 0], ["Se", "4i", 0.1968, 0, 0.2046], ["Se", "4i", 0.4901, 0, 0.2447]], "relaxed_in": "r²SCAN+rVV10", "starting_structure": "a calculated one from the Alexandria database"}, "ground_state": {"method": "r²SCAN+rVV10", "program": "dft", "energy_above_hull_meV_per_atom": 0, "magnetic_order": "none"}, "notes_on_the_results": {"notes": ["In 10²¹ V/m², Vzz comes out as +8.7 (asymmetry 0.55) at Ce. That isn't given as a value, since the f shell may be partly filled, and this calculation can't be relied on for which of its orbitals are filled.", "Where the asymmetry is near 1, Vzz's sign and axis say little.", "The remaining notes are on the crystal's structure and ground state.", "Its Ce comes out tetravalent, with no moment, which is doubtful in a compound without N, O, F or Cl: in our tests Ce was trivalent in all 30 such compounds that had a gap and a measured structure, though most of their formulas ask for that. So the real crystal, if it exists, may have moments on Ce, and then a narrower gap or none, whatever the method's usual error."]}, "run_times": {"this_property": ["r²SCAN+rVV10 single point with electric field gradients (9 atoms, 200 k-points): 18 s on 16 vCPUs (Intel Xeon)."]}}